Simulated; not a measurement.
{"formula": "Ca2MgCu4Ge3", "space_group": "P-4m2", "property": "electric field gradients and quadrupole couplings", "method": {"name": "r²SCAN", "program": "dft", "known_error": "In our tests on 74 crystals, 83 quadrupole couplings of various elements lay typically 10% from the measured ones, and within 25% four times in five, though small ones can be far off."}, "caution": "Some of these results are doubtful; see the notes after them.", "structure": {"cell": {"a": 4.136, "c": 10.321}, "sites": [["Ca", "2g", 0, 0.5, 0.265], ["Mg", "1a", 0, 0, 0], ["Cu", "1c", 0.5, 0.5, 0.5], ["Cu", "1d", 0, 0, 0.5], ["Cu", "2g", 0, 0.5, 0.8574], ["Ge", "1b", 0.5, 0.5, 0], ["Ge", "2g", 0, 0.5, 0.6282]], "relaxed_in": "r²SCAN", "starting_structure": "a calculated one from the Alexandria database"}, "values": {"sites": null}, "ground_state": {"method": "r²SCAN", "program": "dft", "energy_above_hull_meV_per_atom": 52, "magnetic_order": "none"}, "notes_on_the_results": {"notes": ["The gradients are for atoms at rest. Vzz is the tensor's principal value of largest size, in 10²¹ V/m², and η its asymmetry. C_Q is the size of eQVzz/h, for ⁶³Cu, which has spin 3/2 and Q = −220 mb (Stone, IAEA, INDC(NDS)-0833, 2021). A site's number counts its element's sites in the structure's order. None is given as a value, since a gradient at Cu didn't settle.", "The gradient at Cu1 didn't settle, since its Vzz of about +0.08 changes by 0.08 on a coarser mesh of k-points.", "At Cu2, Vzz = +0.84 along c and η = 0, so ⁶³Cu has C_Q = 4.45 MHz and its NQR line at 2.22 MHz.", "At Cu3, Vzz = +5.13 at right angles to c and η = 0.21, so ⁶³Cu has C_Q = 27.3 MHz and its NQR line at 13.7 MHz.", "By Löwdin's projections, Cu2's d orbitals hold 9.70 electrons, and dxy + dx²−y² − (dxz + dyz)/2 − dz² is +0.01, with z along the axis of Vzz; Cu3's d orbitals hold 9.75 electrons, and dxy + dx²−y² − (dxz + dyz)/2 − dz² is −0.03, with z along the axis of Vzz. These counts move charge from anions to cations, so they compare only between sites with like neighbours, and to about 0.03 electron. A positive imbalance makes Vzz more positive, but uneven p orbitals, which aren't counted, often outweigh it.", "Vzz at other sites: Ca +1.30, Mg +0.55, Ge1 +1.44, Ge2 +0.78 (with η = 0.81, so of unsure sign).", "At another element's site that isn't called unsure, a coarser mesh of k-points may change the gradient by up to a quarter, or by 0.04 × 10²¹ V/m² where it is small."]}, "run_times": {"this_property": ["r²SCAN single point with electric field gradients (10 atoms, 2,250 k-points): 23 s on 16 vCPUs (AMD EPYC).", "r²SCAN single point with electric field gradients (10 atoms, 1,024 k-points): 58 s on 4 vCPUs (AMD EPYC).", "r²SCAN single point (10 atoms, 486 k-points): 45 s on 4 vCPUs (AMD EPYC).", "Together these used 13 vCPU-minutes."]}}